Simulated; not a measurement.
{"subject": "A step of wet etching: the Si–Si bond of Si(SiH₃)(OH)₂–SiH₃, attacked in water by water, with 3 further water molecules", "context": "The cluster is a free molecule that stands for one site of silicon, with no lattice to hold it. The etchant is met in rinses and every aqueous bath. Clusters and etchants are crossed systematically, so this needn't be a workable etch, and one step's rate isn't a film's etch rate.", "cluster_smiles": "O[Si:1](O)([SiH3])[SiH3:2]", "etchant_smiles": "[OH2:3]", "numbered_atoms": "1 is the centre, 2 leaves it, and 3 or an atom like it attacks. Protons on N, O, S and halogens are free to move, so the names are of the starting forms.", "total_charge": 0, "method": {"search": "A learned potential (OrbMol-v2), with a correction for the solvent that we fitted to DFT, searched at random for the complexes, intermediates and saddles, with protons passing directly or by way of the other molecules. It kept only paths on which the named etchant breaks the named bond, though a water may bind the centre too, and which leave the cluster's other bonds whole. So an attack by another of the molecules, on another bond or on a capping group may be faster. Most of that search ran on a quicker network that we taught to copy the potential, which then refined the lowest. All structures are closed shells, so no path by way of radicals, or of the solid's own electrons and holes, was searched.", "structures_and_vibrations": "B3LYP-D4 in PySCF, in a C-PCM continuum of water with SMD's radii (but at least 2 Å for metals), then converged the lowest candidates, followed each saddle downhill to both its ends by relaxations in short steps, and gave the vibrations, by differences of its forces. Its basis is def2-SVP on H to F, and def2-TZVP on heavier atoms without the main groups' f functions, with diffuse functions on N, chalcogens and halogens. Every structure, vibration and energy here is from DFT or beyond. ", "energies": "Final energies are single points by PySCF, in the def2-TZVPD basis with density fitting, in SMD's continuum of water at 25 °C, with SMD18's radii for Br and I and at least 2 Å for each metal. Elements past Kr have def2's scalar-relativistic core potentials, and there is no other relativity, no spin–orbit coupling and no counterpoise correction. The second continuum is C-PCM, with 1.2 times the van der Waals radii (1.32 Å for H, and at least 2.4 Å for metals) and no surface tensions. The values in a vacuum are on the same structures. There most ions with two or more negative charges don't bind their last electrons, which only the basis holds in. CCSD(T) is a composite estimate of its basis limit in a vacuum, with ωB97M-V's solvation energy added: Hartree–Fock in quadruple zeta, MP2's correlation extrapolated from triple and quadruple zeta (both by PySCF), and Psi4's DLPNO-CCSD(T) less its local MP2 in triple zeta, with its normal cut-offs, but for a tight one on pairs and looser ones on triples. The bases are jun-cc-pV(n+d)Z for H, B to F and Al to Cl, cc-pwCVnZ for the d block, and aug-cc-pwCVnZ less its highest diffuse shell for the heavier p block, with core potentials from Cu on. The d block's outer cores and the heavier p block's d shells are correlated, and other cores are frozen. On 14 small reactions of ours, the local approximation was 0.014 eV (0.6% of their mean size) from canonical CCSD(T) on average, and at most 0.04 eV (3%), and bound every complex a little too weakly.", "charges_and_bond_orders": "Charges, Wiberg's bond orders (both in intrinsic atomic orbitals) and frontier levels are ωB97M-V's in SMD. Atoms are numbered by their lines in that point's own structure, and angles are in degrees.", "free_energies": "A free energy adds to each method's energy the zero-point and thermal terms of a rigid rotor and harmonic oscillator, with Grimme's free-rotor entropy for soft modes, at 1 mol/L. Each state is the lowest arrangement that was found for it, with no symmetry number or entropy of conformers, so values are for one bond. Changes of conformer and of hydrogen bonds, the moves of protons away from an intermediate's centre or within the reactants' and products' complexes, and a metal's uptake of water are all taken to be fast.", "barriers_and_rates": "The barrier is the largest rise in free energy along the path, from the separate reactants, their complex, or any intermediate that is reached before that rise's top. B3LYP-D4, with estimated thermal terms, judges which minima off the path are so reached. But where such a minimum seemed deep enough to raise the barrier, and its way in lay within about 30 kJ/mol of that top, ωB97M-V at 25 °C settles it for all methods. Every method's barrier is along the path that is lowest by ωB97M-V, which needn't be its own lowest. Rates are Eyring's, with no tunnelling or recrossing. The continuum is that of pure water at 25 °C at every temperature, which is a rough stand-in for a hot or concentrated bath, and its own entropy is counted in the energy. Bringing molecules together costs a gas's entropy here, so a barrier from the separate reactants probably grows too fast with temperature, by roughly 15 kJ/mol in 100 K, and these rates give no reliable activation energy."}, "known_errors": "These calculations missed their check against measurements, in every method. On 31 measured rates of molecules in water, ωB97M-V's barriers are 13 kJ/mol (17%) off on average, which is over a hundredfold in rate. It orders 49 of 53 clearly different pairs of molecules' rates rightly, but its differences are about as far off as the measured ones are large. Against 19 etch rates of Si, Ge and their compounds, each taken as one site's barrier, it's 27 kJ/mol (30%) off, and orders only 16 of 21 clear pairs rightly, so it doesn't predict selectivities. Its 22 activation energies are 30 kJ/mol (51%) too low on average. No molecule tested an oxidation, fluoride's attack on Si, or any bond of Si or Ge but Si–O, and nothing tested HfO₂, ZrO₂, a low-k film or any III–V compound but AlN. For Si–Si and Si–H bonds, ωB97M-V's barriers are 4 kJ/mol (5%) off on average against five etch rates of silicon, in baths with no oxidant. In our own tests, three new searches in place of the one, with an earlier and less thorough way of following them up, moved 102 barriers by 4 kJ/mol (6%) on average, 13 of them by over 10, and by at most 26. Converging and vibrating the structures again in a triple-zeta basis on every atom moved 21 smaller cases' barriers by 1.2 kJ/mol (1.4%) on average, and by at most 4. The forces leave out the grid's response. Adding it, on a finer grid, moved 34 structures' free energies by 0.3 kJ/mol on average (0.4% of a typical barrier), and by at most 3.", "separate_reactants": {"about": "The zero of every level is the cluster alone at 1 mol/L, and the etchant together with its waters at 13.8 mol/L, which is pure water's 55.3 shared among such clusters, each in the continuum.", "cluster": {"centre": "Si2", "centre's_charge": 1.08, "centre's_neighbours": [{"atoms": "Si2–Si5", "group": "SiH₃, which leaves", "length_ang": 2.353, "bond_order": 0.93, "charge": 0.33}, {"atoms": "Si2–O1", "group": "OH", "length_ang": 1.664, "bond_order": 0.75, "charge": -0.91, "hydrogen_bonds_accepted": 0, "angle_from_the_leaving_atom": 111}, {"atoms": "Si2–O3", "group": "OH", "length_ang": 1.664, "bond_order": 0.75, "charge": -0.91, "hydrogen_bonds_accepted": 0, "angle_from_the_leaving_atom": 104}, {"atoms": "Si2–Si4", "group": "SiH₃", "length_ang": 2.353, "bond_order": 0.93, "charge": 0.33, "angle_from_the_leaving_atom": 115}], "highest_filled_eV": -9.265, "lowest_empty_eV": 0.773}, "etchant_with_its_waters": {"molecules": "4 H₂O", "highest_filled_eV": -11.552}}, "mechanism": "direct: no adduct of the new group was found to lie on the path", "lowest_path_found": [{"point": "the reactants' complex", "molecules": "Si₃H₈O₂ + 4 H₂O", "free_energy_at_25_C_kJ_per_mol": {"ωB97M-V": 10.6, "PBE0-D3(BJ)": 5.7, "r²SCAN-D4": 4.6, "LC-ωPBE-D3(BJ)": 10.3, "CCSD(T)": 11.9, "ωB97M-V in C-PCM": 9.6}, "energy_without_thermal_terms_by_ωB97M-V_kJ_per_mol": -38.3, "centre": "Si2", "centre's_charge": 1.03, "centre's_neighbours": [{"atoms": "Si2–Si5", "group": "SiH₃, which leaves", "length_ang": 2.354, "bond_order": 0.94, "charge": 0.34}, {"atoms": "Si2–O1", "group": "OH", "length_ang": 1.665, "bond_order": 0.75, "charge": -0.9, "hydrogen_bonds_accepted": 1, "angle_from_the_leaving_atom": 111}, {"atoms": "Si2–O3", "group": "OH", "length_ang": 1.665, "bond_order": 0.75, "charge": -0.9, "hydrogen_bonds_accepted": 1, "angle_from_the_leaving_atom": 105}, {"atoms": "Si2–Si4", "group": "SiH₃", "length_ang": 2.354, "bond_order": 0.94, "charge": 0.34, "angle_from_the_leaving_atom": 115}]}, {"point": "saddle 1", "what": "Between the two ends of its descents, Si2–O9 forms, Si2–Si5 breaks and H24 moves from O9 to O7.", "unstable_mode_per_cm": "77i", "that_mode_mostly_changes": ["Si2–Si5"], "free_energy_at_25_C_kJ_per_mol": {"ωB97M-V": 86.9, "PBE0-D3(BJ)": 82.9, "r²SCAN-D4": 78.1, "LC-ωPBE-D3(BJ)": 101.0, "CCSD(T)": 100.7, "ωB97M-V in C-PCM": 93.7}, "energy_without_thermal_terms_by_ωB97M-V_kJ_per_mol": 34.8, "centre": "Si2", "centre's_charge": 1.41, "centre's_neighbours": [{"atoms": "Si2–Si5", "group": "SiH₃, which leaves", "length_ang": 3.136, "bond_order": 0.29, "charge": -0.2}, {"atoms": "Si2–O1", "group": "OH", "length_ang": 1.676, "bond_order": 0.7, "charge": -0.87, "hydrogen_bonds_accepted": 1, "angle_from_the_leaving_atom": 81}, {"atoms": "Si2–O3", "group": "OH", "length_ang": 1.671, "bond_order": 0.7, "charge": -0.87, "hydrogen_bonds_accepted": 1, "angle_from_the_leaving_atom": 83}, {"atoms": "Si2–Si4", "group": "SiH₃", "length_ang": 2.325, "bond_order": 0.93, "charge": 0.32, "angle_from_the_leaving_atom": 77}, {"atoms": "Si2–O9", "group": "OH", "length_ang": 1.709, "bond_order": 0.62, "charge": -0.86, "hydrogen_bonds_accepted": 1, "angle_from_the_leaving_atom": 177}], "other_changing_bonds": [{"atoms": "O7–H24", "length_ang": 1.022, "bond_order": 0.66}], "other_imaginary_modes_counted_as_real_per_cm": ["4i"]}, {"point": "intermediate 1", "what": "an intermediate with the bond broken and a new group on the centre", "molecules": "Si₂H₆O₃ + SiH₃⁻ + H₃O⁺ + 2 H₂O", "free_energy_at_25_C_kJ_per_mol": {"ωB97M-V": 72.7, "PBE0-D3(BJ)": 70.3, "r²SCAN-D4": 63.4, "LC-ωPBE-D3(BJ)": 87.5, "CCSD(T)": 86.7, "ωB97M-V in C-PCM": 81.3}, "energy_without_thermal_terms_by_ωB97M-V_kJ_per_mol": 29.2, "centre": "Si2", "centre's_charge": 1.53, "centre's_neighbours": [{"atoms": "Si2–Si5", "group": "SiH₃, which leaves", "length_ang": 4.114, "bond_order": 0, "charge": -0.22}, {"atoms": "Si2–O1", "group": "OH", "length_ang": 1.637, "bond_order": 0.77, "charge": -0.91, "hydrogen_bonds_accepted": 1, "angle_from_the_leaving_atom": 46}, {"atoms": "Si2–O3", "group": "OH", "length_ang": 1.645, "bond_order": 0.78, "charge": -0.9, "hydrogen_bonds_accepted": 0, "angle_from_the_leaving_atom": 145}, {"atoms": "Si2–Si4", "group": "SiH₃", "length_ang": 2.341, "bond_order": 0.91, "charge": 0.3, "angle_from_the_leaving_atom": 72}, {"atoms": "Si2–O6", "group": "OH", "length_ang": 1.675, "bond_order": 0.67, "charge": -0.87, "hydrogen_bonds_accepted": 1, "angle_from_the_leaving_atom": 103}]}, {"point": "saddle 2", "what": "Between the two ends of its descents, H10 moves from O1 to Si5.", "unstable_mode_per_cm": "854i", "that_mode_mostly_changes": ["Si5–H10", "O1–H10"], "free_energy_at_25_C_kJ_per_mol": {"ωB97M-V": 73.2, "PBE0-D3(BJ)": 67.0, "r²SCAN-D4": 55.2, "LC-ωPBE-D3(BJ)": 84.6, "CCSD(T)": 87.1, "ωB97M-V in C-PCM": 81.6}, "energy_without_thermal_terms_by_ωB97M-V_kJ_per_mol": 38.3, "centre": "Si2", "centre's_charge": 1.54, "centre's_neighbours": [{"atoms": "Si2–Si5", "group": "SiH₃, which leaves", "length_ang": 4.047, "bond_order": 0, "charge": -0.07}, {"atoms": "Si2–O1", "group": "OH", "length_ang": 1.617, "bond_order": 0.84, "charge": -0.95, "hydrogen_bonds_accepted": 1, "angle_from_the_leaving_atom": 44}, {"atoms": "Si2–O3", "group": "OH", "length_ang": 1.654, "bond_order": 0.74, "charge": -0.91, "hydrogen_bonds_accepted": 0, "angle_from_the_leaving_atom": 140}, {"atoms": "Si2–Si4", "group": "SiH₃", "length_ang": 2.347, "bond_order": 0.89, "charge": 0.27, "angle_from_the_leaving_atom": 72}, {"atoms": "Si2–O6", "group": "OH", "length_ang": 1.681, "bond_order": 0.66, "charge": -0.87, "hydrogen_bonds_accepted": 1, "angle_from_the_leaving_atom": 107}], "other_changing_bonds": [{"atoms": "O1–H10", "length_ang": 1.161, "bond_order": 0.46}, {"atoms": "Si5–H10", "length_ang": 1.923, "bond_order": 0.45}]}, {"point": "the products' complex", "molecules": "Si₂H₆O₃ + SiH₄ + 3 H₂O", "free_energy_at_25_C_kJ_per_mol": {"ωB97M-V": -100.4, "PBE0-D3(BJ)": -80.8, "r²SCAN-D4": -95.1, "LC-ωPBE-D3(BJ)": -87.2, "CCSD(T)": -94.2, "ωB97M-V in C-PCM": -100.8}, "energy_without_thermal_terms_by_ωB97M-V_kJ_per_mol": -141.0, "centre": "Si2", "centre's_charge": 1.52, "centre's_neighbours": [{"atoms": "Si2–Si5", "group": "SiH₄, which leaves", "length_ang": 4.167, "bond_order": 0, "charge": 0.57}, {"atoms": "Si2–O1", "group": "OH", "length_ang": 1.637, "bond_order": 0.78, "charge": -0.92, "hydrogen_bonds_accepted": 0}, {"atoms": "Si2–O3", "group": "OH", "length_ang": 1.639, "bond_order": 0.79, "charge": -0.93, "hydrogen_bonds_accepted": 0}, {"atoms": "Si2–Si4", "group": "SiH₃", "length_ang": 2.339, "bond_order": 0.92, "charge": 0.32}, {"atoms": "Si2–O9", "group": "OH", "length_ang": 1.672, "bond_order": 0.69, "charge": -0.89, "hydrogen_bonds_accepted": 1}]}], "barrier": {"at_25_C_kJ_per_mol": {"ωB97M-V": 86.9, "PBE0-D3(BJ)": 82.9, "r²SCAN-D4": 78.1, "LC-ωPBE-D3(BJ)": 101.0, "CCSD(T)": 100.7, "ωB97M-V in C-PCM": 93.7}, "range_over_the_methods_kJ_per_mol": 22.9, "that_range_as_percent_of_ωB97M-V's_barrier": 26, "by_ωB97M-V_it_runs": "from the separate reactants to saddle 1", "its_parts_by_ωB97M-V_kJ_per_mol": {"energy_in_a_vacuum": 60.7, "the_continuum": -25.8, "zero_point_energy": 6.6, "thermal_enthalpy": -3.6, "minus_T_times_entropy": 49.0}, "the_same_rise_by_the_structures'_B3LYP-D4_kJ_per_mol": 96.0}, "rates": [{"celsius": 25, "barrier_by_ωB97M-V_kJ_per_mol": 86.9, "log10_of_the_rate_per_second_in_pure_water": {"ωB97M-V": -2.4, "PBE0-D3(BJ)": -1.7, "r²SCAN-D4": -0.9, "LC-ωPBE-D3(BJ)": -4.9, "CCSD(T)": -4.8, "ωB97M-V in C-PCM": -3.6}}, {"celsius": 80, "barrier_by_ωB97M-V_kJ_per_mol": 96.4, "log10_of_the_rate_per_second_in_pure_water": {"ωB97M-V": -1.4, "PBE0-D3(BJ)": -0.8, "r²SCAN-D4": -0.1, "LC-ωPBE-D3(BJ)": -3.5, "CCSD(T)": -3.4, "ωB97M-V in C-PCM": -2.4}}, {"celsius": 160, "barrier_by_ωB97M-V_kJ_per_mol": 110.5, "log10_of_the_rate_per_second_in_pure_water": {"ωB97M-V": -0.4, "PBE0-D3(BJ)": 0.1, "r²SCAN-D4": 0.7, "LC-ωPBE-D3(BJ)": -2.1, "CCSD(T)": -2.0, "ωB97M-V in C-PCM": -1.2}}], "another_path": {"mechanism": "associative: the centre takes a new group, and the bond breaks afterwards", "points": ["the reactants' complex", {"point": "saddle 3", "what": "Between the two ends of its descents, Si2–O7 forms, H20 moves from O7 to O9 and H24 moves from O9 to O8.", "unstable_mode_per_cm": "638i", "that_mode_mostly_changes": ["O8–H24", "O9–H24"], "free_energy_at_25_C_kJ_per_mol": {"ωB97M-V": 90.1, "PBE0-D3(BJ)": 81.3, "r²SCAN-D4": 71.6, "LC-ωPBE-D3(BJ)": 92.6, "CCSD(T)": 103.2, "ωB97M-V in C-PCM": 96.0}, "energy_without_thermal_terms_by_ωB97M-V_kJ_per_mol": 36.0, "note": "By ωB97M-V, with the thermal terms, it lies under a neighbouring minimum, and so is no barrier from that side.", "centre": "Si2", "centre's_charge": 1.2, "centre's_neighbours": [{"atoms": "Si2–Si5", "group": "SiH₃, which leaves", "length_ang": 2.477, "bond_order": 0.76, "charge": 0.14}, {"atoms": "Si2–O1", "group": "OH", "length_ang": 1.712, "bond_order": 0.66, "charge": -0.88, "hydrogen_bonds_accepted": 1, "angle_from_the_leaving_atom": 86}, {"atoms": "Si2–O3", "group": "OH", "length_ang": 1.723, "bond_order": 0.64, "charge": -0.87, "hydrogen_bonds_accepted": 1, "angle_from_the_leaving_atom": 94}, {"atoms": "Si2–Si4", "group": "SiH₃", "length_ang": 2.375, "bond_order": 0.88, "charge": 0.27, "angle_from_the_leaving_atom": 91}, {"atoms": "Si2–O7", "group": "OH", "length_ang": 1.821, "bond_order": 0.48, "charge": -0.87, "hydrogen_bonds_accepted": 1, "angle_from_the_leaving_atom": 174}], "other_changing_bonds": [{"atoms": "O7–H20", "length_ang": 1.504, "bond_order": 0.21}, {"atoms": "O8–H24", "length_ang": 1.229, "bond_order": 0.4}, {"atoms": "O9–H20", "length_ang": 1.041, "bond_order": 0.63}, {"atoms": "O9–H24", "length_ang": 1.195, "bond_order": 0.43}]}, {"point": "intermediate 2", "what": "an adduct", "molecules": "Si₃H₉O₃⁻ + H₃O⁺ + 2 H₂O", "free_energy_at_25_C_kJ_per_mol": {"ωB97M-V": 95.9, "PBE0-D3(BJ)": 91.4, "r²SCAN-D4": 82.3, "LC-ωPBE-D3(BJ)": 97.1, "CCSD(T)": 107.1, "ωB97M-V in C-PCM": 103.5}, "energy_without_thermal_terms_by_ωB97M-V_kJ_per_mol": 38.0, "centre": "Si2", "centre's_charge": 1.13, "centre's_neighbours": [{"atoms": "Si2–Si5", "group": "SiH₃, which leaves", "length_ang": 2.367, "bond_order": 0.9, "charge": 0.28}, {"atoms": "Si2–O1", "group": "OH", "length_ang": 1.724, "bond_order": 0.63, "charge": -0.83, "hydrogen_bonds_accepted": 1, "angle_from_the_leaving_atom": 119}, {"atoms": "Si2–O3", "group": "OH", "length_ang": 1.791, "bond_order": 0.54, "charge": -0.97, "hydrogen_bonds_accepted": 0, "angle_from_the_leaving_atom": 94}, {"atoms": "Si2–Si4", "group": "SiH₃", "length_ang": 2.367, "bond_order": 0.9, "charge": 0.28, "angle_from_the_leaving_atom": 122}, {"atoms": "Si2–O8", "group": "OH", "length_ang": 1.868, "bond_order": 0.46, "charge": -0.86, "hydrogen_bonds_accepted": 2, "angle_from_the_leaving_atom": 90}]}, {"point": "saddle 4", "what": "Between the two ends of its descents, Si2–Si5 breaks.", "unstable_mode_per_cm": "104i", "that_mode_mostly_changes": ["Si2–Si5"], "free_energy_at_25_C_kJ_per_mol": {"ωB97M-V": 93.8, "PBE0-D3(BJ)": 88.5, "r²SCAN-D4": 83.5, "LC-ωPBE-D3(BJ)": 106.4, "CCSD(T)": 108.1, "ωB97M-V in C-PCM": 102.4}, "energy_without_thermal_terms_by_ωB97M-V_kJ_per_mol": 40.3, "note": "By ωB97M-V, with the thermal terms, it lies under a neighbouring minimum, and so is no barrier from that side.", "centre": "Si2", "centre's_charge": 1.37, "centre's_neighbours": [{"atoms": "Si2–Si5", "group": "SiH₃, which leaves", "length_ang": 3.014, "bond_order": 0.36, "charge": -0.16}, {"atoms": "Si2–O1", "group": "OH", "length_ang": 1.695, "bond_order": 0.67, "charge": -0.85, "hydrogen_bonds_accepted": 1, "angle_from_the_leaving_atom": 83}, {"atoms": "Si2–O3", "group": "OH", "length_ang": 1.679, "bond_order": 0.7, "charge": -0.87, "hydrogen_bonds_accepted": 1, "angle_from_the_leaving_atom": 84}, {"atoms": "Si2–Si4", "group": "SiH₃", "length_ang": 2.326, "bond_order": 0.93, "charge": 0.32, "angle_from_the_leaving_atom": 79}, {"atoms": "Si2–O9", "group": "OH", "length_ang": 1.711, "bond_order": 0.62, "charge": -0.89, "hydrogen_bonds_accepted": 1, "angle_from_the_leaving_atom": 177}], "other_imaginary_modes_counted_as_real_per_cm": ["8i"]}, "intermediate 1", "saddle 2", "the products' complex"], "barrier_at_25_C_kJ_per_mol": {"ωB97M-V": 95.9, "PBE0-D3(BJ)": 91.4, "r²SCAN-D4": 83.5, "LC-ωPBE-D3(BJ)": 106.4, "CCSD(T)": 108.1, "ωB97M-V in C-PCM": 103.5}}, "net_reaction": {"about": "That bond's reaction with the neutral reagent, between separate molecules in the continuum with no explicit water, each at 1 mol/L but for water, which is pure. Against eight measured equilibria, ωB97M-V's net reactions are 28 kJ/mol (109%) too favourable for the four in which HF replaces a borate's OH, and 6 (47%) off on average for the rest.", "smiles": "O + O[Si](O)([SiH3])[SiH3] >> O[Si](O)(O)[SiH3] + [SiH4]", "free_energy_at_25_C_kJ_per_mol": {"ωB97M-V": -127.6, "PBE0-D3(BJ)": -106.6, "r²SCAN-D4": -122.2, "LC-ωPBE-D3(BJ)": -113.1, "CCSD(T)": -122.5, "ωB97M-V in C-PCM": -131.7}, "energy_without_thermal_terms_by_ωB97M-V_kJ_per_mol": -112.7}, "other_saddles_or_held_points": {"about": "These are the structures' own B3LYP-D4 energies, with no thermal terms, above the reactants' complex. None is on the paths above.", "list": [{"between": ["the reactants' complex", "an adduct"], "is_a_saddle": true, "energy_kJ_per_mol": 70.1, "changing_bonds_ang": ["Si–O 2.12"]}, {"between": ["the products' complex", "an intermediate with the bond broken and a new group on the centre"], "is_a_saddle": true, "energy_kJ_per_mol": 93.7, "changing_bonds_ang": ["O–H 1.15", "O–H 1.28"]}, {"between": ["the products' complex", "intermediate 2"], "is_a_saddle": true, "energy_kJ_per_mol": 94.4, "changing_bonds_ang": ["Si–Si 3.01"]}, {"between": ["intermediate 1", "a side reaction's product"], "is_a_saddle": true, "energy_kJ_per_mol": 106.5, "changing_bonds_ang": ["O–H 1.33", "Si–Si 3.09", "O–H 1.11"]}, {"between": ["the reactants' complex", "an intermediate with the bond broken and a new group on the centre"], "is_a_saddle": true, "energy_kJ_per_mol": 116.4, "changing_bonds_ang": ["Si–Si 3.40"]}, {"between": ["intermediate 1", "an adduct"], "is_a_saddle": true, "energy_kJ_per_mol": 118.1, "changing_bonds_ang": ["Si–Si 3.11", "O–H 1.06", "O–H 1.45"]}]}, "starts_in_the_search": 9244, "series": ["Si–SiH₃, with OH or SiH₃ on the centre, in which what changes is the number of SiH₃ groups on the centre", "Si(SiH₃)–SiH₃, with H or OH on the centre, in which what changes is the number of OH groups on the centre", "Si(SiH₃)–SiH₃, with OH or F on the centre, in which what changes is the number of F groups on the centre", "M(OH)₂ with two M′H₃ groups, one of which leaves, in which what changes is the elements M and M′", "Si(SiH₃)(OH)₂–SiH₃ with each etchant"], "structures_ang": {"the separate cluster": ["O -1.272 -1.494 0.429", "Si -0.250 -0.180 0.429", "O -0.117 0.490 1.946", "Si -1.259 1.321 -1.077", "Si 1.951 -0.820 -0.104", "H -1.014 -2.288 0.924", "H -0.899 0.903 2.347", "H -2.605 1.724 -0.587", "H -0.422 2.542 -1.217", "H -1.409 0.693 -2.417", "H 2.867 0.349 -0.034", "H 1.998 -1.378 -1.482", "H 2.433 -1.861 0.844"], "the reactants' complex": ["O 0.257 0.639 1.186", "Si -0.533 -0.663 0.513", "O -0.298 -0.688 -1.135", "Si -2.806 -0.329 1.029", "Si 0.377 -2.690 1.287", "O 2.445 -0.653 -1.702", "O -0.494 2.995 -0.117", "O 2.891 0.516 0.745", "O -1.274 1.524 -2.300", "H 1.254 0.630 1.109", "H -0.667 0.086 -1.649", "H -3.637 -1.394 0.408", "H -3.269 0.990 0.520", "H -3.018 -0.367 2.501", "H 1.811 -2.801 0.904", "H -0.357 -3.846 0.707", "H 0.277 -2.767 2.768", "H 2.621 -0.059 -2.448", "H 1.464 -0.686 -1.626", "H -1.230 3.401 0.365", "H -0.217 2.230 0.440", "H 2.855 0.090 -0.149", "H 3.345 -0.126 1.313", "H -1.022 2.163 -1.586", "H -0.774 1.804 -3.082"], "saddle 1": ["O 1.256 -0.498 0.427", "Si -0.091 -0.537 -0.568", "O -1.424 0.288 0.011", "Si -0.396 -2.442 -1.865", "Si -0.988 -2.678 1.540", "O -1.447 2.975 0.598", "O 0.835 2.992 -0.547", "O 2.339 1.908 1.210", "O 0.371 0.703 -1.651", "H 1.248 -1.158 1.140", "H -1.903 -0.237 0.674", "H 0.417 -3.562 -1.327", "H 0.001 -2.260 -3.299", "H -1.831 -2.825 -1.852", "H 0.232 -2.967 2.407", "H -1.990 -2.399 2.651", "H -1.386 -4.105 1.212", "H -2.156 3.436 0.122", "H -1.576 2.014 0.405", "H 1.497 2.682 0.180", "H -0.070 3.131 -0.074", "H 3.290 1.940 1.022", "H 2.052 0.989 0.986", "H 0.681 2.142 -1.092", "H 1.042 0.468 -2.310"], "intermediate 1": ["O 1.384 0.020 0.813", "Si 0.565 -1.300 1.328", "O 1.267 -1.941 2.670", "Si 0.431 -3.002 -0.272", "Si 1.252 0.361 -2.373", "O -0.956 -0.721 1.722", "O 0.620 2.563 1.503", "O -1.719 1.682 1.030", "O -2.138 1.720 -1.495", "H 1.397 0.158 -0.223", "H 1.465 -1.372 3.431", "H 1.779 -3.330 -0.802", "H -0.152 -4.227 0.340", "H -0.442 -2.573 -1.394", "H -0.154 0.630 -2.922", "H 1.957 1.467 -3.146", "H 1.579 -0.792 -3.310", "H -1.533 0.726 1.297", "H -1.588 -1.303 2.174", "H 0.980 3.184 0.850", "H 1.041 1.690 1.299", "H -1.894 1.685 0.015", "H -0.818 2.162 1.195", "H -1.398 1.299 -1.982", "H -2.928 1.214 -1.748"], "saddle 2": ["O 1.435 0.095 0.621", "Si 0.663 -1.176 1.258", "O 1.559 -1.702 2.545", "Si 0.272 -2.892 -0.294", "Si 1.206 0.373 -2.442", "O -0.814 -0.602 1.816", "O 0.765 2.639 1.162", "O -1.616 1.774 1.093", "O -2.234 1.660 -1.396", "H 1.383 0.194 -0.535", "H 1.257 -2.480 3.039", "H 1.542 -3.335 -0.928", "H -0.347 -4.068 0.379", "H -0.654 -2.427 -1.360", "H -0.196 0.716 -2.933", "H 1.981 1.444 -3.182", "H 1.475 -0.818 -3.338", "H -1.418 0.830 1.393", "H -1.428 -1.202 2.269", "H 1.059 2.931 2.039", "H 1.144 1.726 1.035", "H -1.876 1.721 0.101", "H -0.690 2.244 1.143", "H -1.490 1.296 -1.918", "H -2.978 1.060 -1.565"], "the products' complex": ["O 0.141 0.375 -1.039", "Si -0.970 -0.726 -0.556", "O -0.603 -1.429 0.878", "Si -1.148 -2.403 -2.177", "Si 3.175 -1.008 -0.236", "O 0.327 0.293 2.743", "O 0.398 2.309 0.861", "O -2.253 2.762 0.540", "O -2.393 0.139 -0.408", "H 0.351 1.123 -0.423", "H 2.631 -0.407 1.004", "H 0.130 -3.149 -2.313", "H -1.495 -1.810 -3.495", "H -2.219 -3.364 -1.799", "H 2.274 -2.079 -0.721", "H 3.332 0.034 -1.278", "H 4.508 -1.596 0.058", "H -0.267 -0.847 1.614", "H 0.442 1.087 2.168", "H -0.530 2.653 0.778", "H 0.986 3.078 0.828", "H -2.389 1.865 0.158", "H 1.228 0.034 2.991", "H -2.499 3.378 -0.167", "H -3.155 -0.311 -0.009"], "saddle 3": ["O 0.755 0.743 0.931", "Si 0.651 -0.175 -0.510", "O -0.845 -0.940 -0.897", "Si 2.486 -0.360 -2.005", "Si 1.476 -2.087 0.832", "O -1.335 0.298 2.684", "O 0.051 1.334 -1.332", "O -2.831 0.308 0.481", "O -2.101 2.392 -0.495", "H 0.650 1.700 0.795", "H -0.883 -1.881 -0.669", "H 2.849 -1.788 -2.246", "H 3.689 0.267 -1.378", "H 2.330 0.279 -3.347", "H 0.840 -2.290 2.178", "H 2.942 -1.970 1.135", "H 1.356 -3.433 0.173", "H -0.507 0.407 2.155", "H -1.246 -0.563 3.121", "H -1.188 2.040 -0.852", "H -0.048 1.240 -2.291", "H -2.406 0.271 1.390", "H -2.235 -0.272 -0.069", "H -2.540 1.415 0.036", "H -1.908 3.065 0.178"], "intermediate 2": ["O 1.061 -0.247 -1.103", "Si 0.271 1.050 -0.286", "O 1.246 2.155 -1.304", "Si 1.180 1.838 1.752", "Si -1.802 1.825 -1.125", "O 0.808 -2.298 1.742", "O -1.763 -2.313 -0.725", "O -0.617 -0.305 0.643", "O 0.782 -2.718 -0.800", "H 1.697 0.066 -1.764", "H 1.078 3.092 -1.127", "H 2.358 0.998 2.133", "H 1.671 3.247 1.704", "H 0.231 1.755 2.902", "H -2.920 1.738 -0.138", "H -2.217 0.981 -2.288", "H -1.778 3.233 -1.620", "H 0.296 -1.481 1.478", "H 1.650 -1.975 2.101", "H -1.483 -1.491 -0.231", "H -2.159 -1.999 -1.552", "H -1.240 0.059 1.290", "H 0.918 -2.747 0.212", "H -0.234 -2.756 -0.897", "H 0.964 -1.705 -0.997"], "saddle 4": ["O 1.136 -0.577 0.363", "Si -0.193 -0.524 -0.688", "O -1.375 0.573 -0.222", "Si -0.708 -2.428 -1.922", "Si -1.446 -2.274 1.421", "O -0.512 2.615 1.516", "O 2.114 2.631 -1.213", "O 1.889 1.811 1.175", "O 0.505 0.541 -1.832", "H 1.023 -1.182 1.113", "H -2.024 0.168 0.375", "H -0.072 -3.615 -1.293", "H -0.266 -2.398 -3.355", "H -2.182 -2.614 -1.923", "H -0.419 -2.628 2.486", "H -2.519 -1.667 2.310", "H -2.050 -3.641 1.186", "H -0.914 2.450 2.383", "H -0.919 1.954 0.907", "H 1.475 1.939 -1.530", "H 2.077 2.243 0.250", "H 0.966 2.184 1.439", "H 1.697 0.844 0.942", "H 1.680 3.484 -1.371", "H 1.038 0.110 -2.517"]}, "run_times": ["search by a learned potential (OrbMol-v2) plus a model of solvation (25 atoms): 844 s on 32 vCPUs (AMD EPYC).", "convergence of saddles, with the descents to their ends, by B3LYP-D4 in C-PCM water, in PySCF, 13 runs (25 atoms): 294 to 1,306 s each on 8 vCPUs (AMD EPYC, Intel Xeon).", "relaxation of the lowest candidates by B3LYP-D4 in C-PCM water, in PySCF, 5 runs (25 atoms): 55 to 405 s each on 8 vCPUs (AMD EPYC).", "vibrations by B3LYP-D4 in C-PCM water, in PySCF, 8 runs (25 atoms): 445 to 717 s each on 16 vCPUs (AMD EPYC, Intel Xeon).", "search by a learned potential (OrbMol-v2) plus a model of solvation, 3 runs (11 to 13 atoms): 25 to 287 s each on 16 vCPUs (AMD EPYC).", "relaxation of the lowest candidates by B3LYP-D4 in C-PCM water, in PySCF, 5 runs (3 to 13 atoms): 15 to 133 s each on 4 vCPUs (AMD EPYC).", "vibrations by B3LYP-D4 in C-PCM water, in PySCF, 5 runs (3 to 13 atoms): 7 to 368 s each on 4 vCPUs (AMD EPYC, Intel Xeon).", "search by a learned potential (OrbMol-v2) plus a model of solvation, 2 runs (3 to 5 atoms): 10 to 16 s each on 4 vCPUs (AMD EPYC).", "def2-TZVPD single points in PySCF, in four functionals in SMD water, and in ωB97M-V also in C-PCM and a vacuum, 13 runs (3 to 25 atoms): 18 to 970 s each on 4 vCPUs (AMD EPYC, Intel Xeon)."]}